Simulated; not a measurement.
{"formula": "Cs2CrBr2Cl4", "space_group": "Fmmm", "property": "orbital make-up of the electronic states", "method": {"name": "r²SCAN+U+rVV10 (U = 1 eV on Cr), with Löwdin's projections of the states", "program": "our DFT code", "known_error": "In our tests on eleven compounds of Cr to Ni, VASP's U, which acts on other orbitals than our DFT code's, gave the d states 1 to 9 points more of the valence edge, in one made the lowest empty state another band's, and moved the d states' centre up by up to 0.4 eV and the anion's p down by up to 0.6 in the five where those were compared, while another choice of orbitals often changes a share by 10 to 60% of itself."}, "notes": ["Our DFT code projects the states on free atoms' orbitals, made orthogonal by Löwdin's method, and our own script averages over energy, so counts and shares are approximate.", "A shell's centre is the mean energy of the middle 80% of its filled states, over all its element's atoms, and its marks are the means around their 10% and 90% points. Its count includes its share of the bonds, so a formally empty shell has one too.", "Energies are from the Fermi level, and states are counted down to −17 eV. A shell may have gaps between its marks, so its centre is a mean and needn't be a level. Weight in a distant band can pull a mark far out, and the centre too.", "The U lowers the filled states of the shell that it acts on and raises the empty ones, so these figures depend on its size.", "Densities of states are of both spins, and are converged to about 5%, except beside narrow peaks and in dips. Those at the Fermi level are averaged over about 0.1 eV, so beside a steep edge they take in its tail.", "The empty d shell of Cs isn't projected on, though those of Ca, Sr and Ba are. So the other atoms' figures take in part of that weight, and can read up to about a fifth higher than they would beside one of those three.", "The rest of the states lies in shells that aren't named, such as most elements' outer s, or in no orbital, as between the atoms. Most metals' empty p shells aren't projected on, so their neighbours' counts and shares take in part of that weight.", "These states are calculated without spin–orbit coupling, which would split Br 4p and Cs 5p.", "The remaining notes are on the crystal's structure and ground state.", "r²SCAN+U+rVV10 can choose the wrong magnetic order, or give one to a crystal that really has none."], "caution": "The crystal's structure or ground state is in some doubt; see the notes after the results.", "values": {"filled_shells": {"Cs 5p": {"electrons_per_atom": 6.0, "centre_eV": -6.03, "lower_mark_eV": -6.2, "upper_mark_eV": -5.5}, "Cr 3d": {"electrons_per_atom": 4.5, "centre_eV": -2.11, "lower_mark_eV": -4.4, "upper_mark_eV": -0.3}, "Br 4p": {"electrons_per_atom": 5.3, "centre_eV": -1.3, "lower_mark_eV": -2.9, "upper_mark_eV": -0.2}, "Cl 3p": {"electrons_per_atom": 5.5, "centre_eV": -1.56, "lower_mark_eV": -3.1, "upper_mark_eV": -0.4}}, "states_at_the_fermi_level_per_eV_per_atom": 0.65, "mean_states_per_eV_per_atom_in_ranges_from_the_fermi_level": {"−1.5 to 0 eV": 1.46, "−0.3 to 0 eV": 1.21, "0 to 0.3 eV": 0.36, "0 to 1.5 eV": 0.074}, "shares_at_the_fermi_level_percent": {"Br 4p": 53, "Cl 3p": 34, "Cr 3d": 11, "the rest": 1}, "states_at_the_fermi_level_per_eV_per_atom_of_its_element": {"Cr 3d": 0.65, "Br 4p": 1.57, "Cl 3p": 0.5}}, "structure": {"cell": {"a": 9.417, "b": 10.161, "c": 11.065}, "sites": [["Cs", "8f", 0.25, 0.25, 0.25], ["Cr", "4a", 0, 0, 0], ["Br", "8g", 0.2644, 0, 0], ["Cl", "8h", 0, 0.2302, 0], ["Cl", "8i", 0, 0, 0.2121]], "relaxed_in": "r²SCAN+U+rVV10 (U = 1 eV on Cr)", "starting_structure": "a calculated one from the Alexandria database"}, "ground_state": {"method": "r²SCAN+U+rVV10", "program": "our DFT code", "energy_above_hull_meV_per_atom": 101, "magnetic_order": "ferromagnetic", "kind_of_order_is_decided_in_this_method": false}, "notes_on_the_results": {"notes": ["Within 1.5 eV of the Fermi level the density of states, per eV and atom and averaged over about 0.1 eV, is highest (2.34) at −0.40 eV. It stays above half of that from −1.23 to −0.12 eV. Within 1.5 eV of the Fermi level it is lowest (0.000) at +1.25 eV.", "The remaining notes are on the crystal's structure and ground state.", "The crystal's relaxation began in space group I4/mmm with 9 atoms in the primitive cell, and didn't keep that symmetry.", "The magnetic order is undecided, since the lowest states are too close to rank with confidence.", "The electrons with a U may settle in several states, and this is the lowest that a search found in this cell.", "The crystal comes out as a metal with its U, which suits insulators: a U favours moments, and an order of charges or orbitals that would open a gap can be missed."]}, "run_times": {"this_property": ["Our DFT code, r²SCAN+U+rVV10 single point with density of states (9 atoms, 7×7×7 k-mesh, 12×12×12 k-mesh for the density of states, spin-polarised): 1.9 min on 16 vCPUs (Intel Xeon)."]}}